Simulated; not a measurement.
{"formula": "C16H11N3O2", "space_group": "P-1", "property": "orbital make-up of the electronic states", "method": {"name": "r²SCAN+rVV10, with Löwdin's projections of the states", "program": "our DFT code", "known_error": "In our tests on 61 crystals, our DFT code and VASP agreed within 0.05 eV on a centre and 1 point on a share nine times in ten, but another choice of orbitals often changes a share by 10 to 60% of itself, and typically moves a centre by 0.1 eV, or by 0.3 for an early metal's d and 0.7 for a metal's p."}, "notes": ["Our DFT code projects the states on free atoms' orbitals, made orthogonal by Löwdin's method, and our own script averages over energy, so counts and shares are approximate.", "A shell's centre is the mean energy of the middle 80% of its filled states, over all its element's atoms, and its marks are the means around their 10% and 90% points. Its count includes its share of the bonds, so a formally empty shell has one too.", "Energies are from the valence-band top, and states are counted down to −12 eV. A shell may have gaps between its marks, so its centre is a mean and needn't be a level. Weight in a distant band can pull a mark far out, and the centre too.", "The shares of the highest filled and the lowest empty state are means over any states that are degenerate with them. Those within 0.3 eV can differ, since a flatter band nearby can outweigh that state.", "The rest of the states lies in shells that aren't named, such as most elements' outer s, or in no orbital, as between the atoms."], "caution": "Some of these results are doubtful; see the notes after them.", "values": {"filled_shells": {"C 2p": {"electrons_per_atom": 2.7, "centre_eV": -5.25, "lower_mark_eV": -9.7, "upper_mark_eV": -1.3}, "H 1s": {"electrons_per_atom": 0.7, "centre_eV": -6.22, "lower_mark_eV": -10.2, "upper_mark_eV": -3.4}, "O 2p": {"electrons_per_atom": 4.5, "centre_eV": -4.67, "lower_mark_eV": -7.8, "upper_mark_eV": -1.9}, "N 2p": {"electrons_per_atom": 3.1, "centre_eV": -4.83, "lower_mark_eV": -9.8, "upper_mark_eV": -0.3}}, "shares_within_0.3_eV_of_the_valence_band_top_percent": {"N 2p": 56, "C 2p": 27, "H 1s": 1, "the rest": 15}, "shares_within_0.3_eV_of_the_conduction_band_bottom_percent": {"C 2p": 68, "O 2p": 29, "the rest": 2}, "shares_of_the_highest_filled_state_percent": {"N 2p": 49, "C 2p": 38, "H 1s": 1, "the rest": 13}, "shares_of_the_lowest_empty_state_percent": {"C 2p": 67, "O 2p": 29, "N 2p": 1, "the rest": 3}}, "structure": {"cell": {"a": 3.71, "b": 10.851, "c": 15.606, "alpha": 77.89, "beta": 85.62, "gamma": 88.96}, "sites": [["C", "2i", 0.0099, 0.1138, 0.3639], ["C", "2i", 0.0351, 0.1484, 0.0785], ["C", "2i", 0.0464, 0.2343, 0.2157], ["C", "2i", 0.0452, 0.8769, 0.7241], ["C", "2i", 0.0981, 0.8026, 0.0099], ["C", "2i", 0.1478, 0.2161, 0.3921], ["C", "2i", 0.1574, 0.6484, 0.9289], ["C", "2i", 0.1928, 0.3357, 0.2433], ["C", "2i", 0.2062, 0.6838, 0.0145], ["C", "2i", 0.2253, 0.3909, 0.6341], ["C", "2i", 0.2412, 0.3268, 0.3312], ["C", "2i", 0.2768, 0.3824, 0.7224], ["C", "2i", 0.3053, 0.2872, 0.596], ["C", "2i", 0.4188, 0.2727, 0.7712], ["C", "2i", 0.455, 0.1778, 0.6448], ["C", "2i", 0.4873, 0.8289, 0.2679], ["H", "2i", 0.061, 0.9718, 0.588], ["H", "2i", 0.0945, 0.8609, 0.0583], ["H", "2i", 0.117, 0.4753, 0.5938], ["H", "2i", 0.1617, 0.9547, 0.7457], ["H", "2i", 0.2085, 0.4613, 0.7532], ["H", "2i", 0.2725, 0.4201, 0.1959], ["H", "2i", 0.3157, 0.6171, 0.0676], ["H", "2i", 0.3582, 0.404, 0.3536], ["H", "2i", 0.3657, 0.9121, 0.2298], ["H", "2i", 0.4619, 0.2666, 0.8399], ["H", "2i", 0.4688, 0.8991, 0.3874], ["O", "2i", 0.1723, 0.047, 0.1052], ["O", "2i", 0.2297, 0.5486, 0.9085], ["N", "2i", 0.0136, 0.7547, 0.8743], ["N", "2i", 0.197, 0.1998, 0.4824], ["N", "2i", 0.2335, 0.3016, 0.5074]], "relaxed_in": "r²SCAN+rVV10", "starting_structure": "a measured one from the Crystallography Open Database"}, "ground_state": {"method": "r²SCAN+rVV10", "program": "our DFT code", "energy_above_hull_meV_per_atom": 285, "magnetic_order": "none"}, "notes_on_the_results": {"notes": ["What a shell has below the lowest energy that is counted, as in the 2s bands of N, O and F, is left out, so its count can be short. That limit may run through a band here, so the marks and centres of H 1s may depend on it.", "The remaining notes are on the crystal's structure and ground state.", "Its volume ends 6% smaller than in the measured structure from which it began. The calculation leaves out thermal and zero-point expansion.", "In our tests on crystals of molecules, so narrow a gap in r²SCAN+rVV10 was typically 25 to 40% narrower than HSE06's, which may itself be too narrow."]}, "run_times": {"this_property": ["Our DFT code, r²SCAN+rVV10 single point with density of states (64 atoms, 63 k-points, 360-point k-mesh for the density of states): 4.0 min on 16 vCPUs (Intel Xeon)."]}}